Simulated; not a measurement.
{"film": "amorphous In–Ga–Zn oxide (In:Ga:Zn = 1:1:4)", "defect": "an oxygen vacancy", "method": "Plane-wave PAW DFT in VASP 6.6.1, with the potentials In_d, Ga_d_GW, Zn, O and H, at 450 eV, in a periodic amorphous cell of about 72 metal atoms, made self-consistent at the one k-point (¼, ¼, ¼). Each run begins with a rough one in PBEsol, which in a charged cell gives a BRMIX warning, as it starts from neutral atoms. Every run is a single point at a structure that r²SCAN relaxed in our DFT code, in a cell that a learned potential had quenched. A defect's structure is a minimum from a search about one site. It needn't be the lowest there, nor its charge the stable one. The cell has one defect for about 100 O, and a uniform background cancels any charge. Its O are matched to the perfect film's by the least movement, which also names any vacant site, and a distance from the defect is from the nearest of that site and its H. r²SCAN and LAK are meta-GGAs, and HSE06 is a screened hybrid. A shift is a core electron's binding energy, as XPS sees it, less its element's mean in the perfect cell. An initial-state shift has no hole, and is that of the depth of r²SCAN's 1s level, for the metals too. A shift with the hole comes from the cost in total energy of taking an electron from one atom's O 1s, In 3d, Ga 2p or Zn 2p shell and out of the cell, while the valence electrons relax, without spin, and the atoms and the other core electrons are held. That cost less the 1s level's depth is set against its mean over eight O, or two atoms of that metal, drawn at random from the perfect cell, and the difference is added to the initial-state shift. A defect's cell is aligned with the perfect one on the levels of the half of the atoms that lie furthest from the defect. The atoms described are any hydroxyl's O, the nearest metal to any H on metal and, where electrons are trapped, the nearby metal or pair of metals whose spheres gain most s electrons in r²SCAN. Beside an H, those must also match the metals that hold the electrons in our DFT code. If that leaves no O or no metal, the most changed one is added, which is that within 4 Å whose 1s level the defect moves most, up or down. In, Ga and Zn count as bonded to O within 2.65, 2.35 and 2.5 Å, and to H within 2.45, 2.2 and 2.25, and H to O within 1.3.", "film's_making": "The film is modelled by 6 cubic, periodic and stoichiometric cells of 156 atoms, with no surface and no hydrogen of their own. A learned potential cooled each from a melt, at 10 K/ps from 1,900 to 700 K, at no pressure. 2 more of this film's cells were dropped for beginning to crystallise. r²SCAN relaxed the cells to zero pressure, though a cube keeps a shear stress of about 1 GPa, and aged them: it put a vacancy (neutral, and +2) or a proton at each O, or a hydride beside each metal atom, relaxed, undid that and relaxed again, and kept any form that was over 0.04 eV lower with no O–O or metal–metal bond. A wider search can still find lower ones. A sputtered or ALD film isn't made so, and its structure may differ.", "known_errors": "An initial-state shift can have the wrong sign beside a defect: in our first 450 or so defects, r²SCAN's hole added 0.4 to 1.0 eV at a hydroxyl, and took 0.3 to 1.0 eV from a metal with trapped electrons, 0.2 ± 0.1 from a hydride's metal and 0.1 ± 0.2 from an O beside a vacancy. Beside a charged defect that was alone, with no free carriers, the shifts would be roughly 0.2 eV higher for each positive charge and lower for each negative one, which can be 100% of them, and that isn't added. The few drawn atoms leave the zero of the shifts with a hole unsure by about 0.04 eV, or 8% of a shift of 0.5 eV. In five defects' cells, a cutoff of 600 eV or four k-points moved r²SCAN's shifts by at most 0.01 eV, or 2% of their mean size. Between gases, such shifts were within about 5% of those of PySCF with all electrons, though each metal had only two or three gases. No larger cell was tried, and no second code has repeated a film.", "lab_check": "Against hydroxyls' measured O 1s shifts in eight crystalline hydroxides and oxyhydroxides, r²SCAN's were 14% (0.16 eV) off on average, mostly too small, which passes our bar of 25%. LAK's and HSE06's were 12% off. In amorphous InGaZnO₄, ZnGa₂O₄ and ZnAl₂O₄, seven separations of O 1s from a metal's line, less the same in that metal's own oxide, were 92% (0.23 eV) off in r²SCAN, which misses that bar, though the sources themselves scatter by 0.1 to 0.3 eV. The shifts of metal–metal bonds in GaSe and InSe had the right sign and were 33% too small, but are too few for a test. No shift at a vacancy or a hydride was checked.", "series": "XPS shifts: oxygen vacancies in amorphous In–Ga–Zn oxide (In:Ga:Zn = 1:1:4)", "cell": {"name": "cell 4, site 133", "atoms_with_no_defect": "In12 Ga12 Zn48 O84", "side_Å": 12.52, "film's_density_g/cm³": 5.7}, "charge": "0", "metals_about_the_vacant_site_in_the_perfect_film": "Zn4", "atoms_within_4_Å_of_the_defect_or_described_below,_by_their_numbers_in_this_cell,_xyz_in_Å": "the vacant site: 0.00 0.00 0.00; Zn 56: 0.45 -0.98 1.03; Zn 63: -0.45 1.36 1.06; Zn 48: -1.72 -0.82 0.04; O 106: 2.25 -1.33 0.49; Zn 33: 2.69 0.07 -0.83; O 110: 0.41 -1.77 -2.39; O 104: -1.12 -2.85 0.15; O 138: 0.76 2.89 0.89; O 108: -2.71 -0.51 -1.60; O 134: 1.07 -1.02 2.90; Zn 64: -1.26 -0.82 -2.94; Zn 49: 0.47 -3.18 -0.99; O 133: -2.25 2.30 1.04; O 99: 2.53 1.93 -1.23; O 124: -2.99 -0.75 1.55; Zn 67: 0.92 3.19 -1.03; O 83: -0.49 1.62 3.07; In 3: 3.17 -0.26 2.12; Ga 13: 0.02 0.11 3.92; O 152: -2.43 2.56 -1.81", "about_this_form": ["Zn 33 gains under 0.2 e of Bader charge in our DFT code's r²SCAN, or a tenth of the two trapped electrons, so it isn't counted as sharing them."], "atoms": [{"line": "O 1s of atom 124", "is": "the most changed O within 4 Å", "neighbours_(and_how_many_O_each_metal_has)": "Ga at 1.90 Å (4 O), Zn at 1.94 Å (4 O), Zn at 1.98 Å (3 O), Zn at 2.06 Å (4 O)", "from_the_defect_Å": 3.45, "in_the_perfect_film": "Ga at 1.84 Å (4 O), Zn at 1.91 Å (4 O), Zn at 1.94 Å (4 O)", "moved_from_there_Å": 0.34, "initial-state_shift_in_r²SCAN_eV": 0.17, "of_which_the_change_from_the_perfect_film_eV": 0.53, "shift_with_the_hole_eV": {"r²SCAN": 0.27, "LAK": 0.25, "HSE06": 0.27}}, {"line": "Zn 2p of atom 56", "is": "a metal with a share of the trapped electrons", "neighbours": "O at 1.92 and 1.97 Å; nearest metal Zn at 2.39 Å", "from_the_defect_Å": 1.49, "in_the_perfect_film": "O at 1.92, 1.96, 1.96 and 2.08 Å; nearest metal Zn at 2.76 Å", "moved_from_there_Å": 0.64, "s_electrons_gained_in_r²SCAN": 0.11, "initial-state_shift_in_r²SCAN_eV": 1.39, "of_which_the_change_from_the_perfect_film_eV": 1.29, "shift_with_the_hole_eV": {"r²SCAN": 0.66, "LAK": 0.62, "HSE06": 0.65}}, {"line": "Zn 2p of atom 33", "is": "a metal that gains s electrons but holds little of the trapped ones", "neighbours": "O at 1.91, 1.92, 1.97 and 2.17 Å; nearest metal Zn at 2.74 Å", "from_the_defect_Å": 2.82, "in_the_perfect_film": "O at 2.02, 2.03, 2.04 and 2.11 Å; nearest metal Zn at 2.86 Å", "moved_from_there_Å": 0.94, "s_electrons_gained_in_r²SCAN": 0.07, "initial-state_shift_in_r²SCAN_eV": 0.31, "of_which_the_change_from_the_perfect_film_eV": 0.52, "shift_with_the_hole_eV": {"r²SCAN": 0.18, "LAK": 0.18, "HSE06": 0.15}}], "other_atoms_within_4_Å": {"columns": "the atom (and its neighbours), its distance from the defect in Å, its initial-state shift in r²SCAN, and the change in that from the perfect film, in eV", "rows": ["Zn 63 (3 O, was 4 O) 1.78 0.84 1.02", "Zn 48 (3 O, was 4 O) 1.91 0.86 0.90", "O 106 (InZn3) 2.66 0.20 0.50", "O 110 (InZn3) 3.00 -0.46 -0.06", "O 104 (InZn3) 3.06 0.53 -0.02", "O 138 (InZn3) 3.12 -0.19 0.10", "O 108 (Zn4) 3.19 -0.15 -0.11", "O 134 (InGaZn2) 3.25 0.25 0.09", "Zn 64 (4 O) 3.30 0.03 -0.38", "Zn 49 (4 O) 3.37 0.24 -0.01", "O 133 (InGaZn2) 3.38 0.25 0.15", "O 99 (Zn4) 3.41 -0.06 0.24", "Zn 67 (4 O, was 5 O) 3.47 0.45 0.18", "O 83 (InGaZn) 3.50 -0.12 -0.09", "In 3 (5 O) 3.82 0.00 0.37", "Ga 13 (4 O) 3.92 0.04 -0.09", "O 152 (GaZn2) 3.97 -0.62 -0.09"]}, "initial-state_shifts_in_r²SCAN_of_the_cell's_83_O": {"mean_change_from_the_perfect_film_of_the_11_within_4_Å_eV": 0.11, "greatest_eV": {"here": 1.41, "at_the_same_sites_in_the_perfect_film": 1.42}, "number_over_+0.8_eV": {"here": 2, "at_the_same_sites_in_the_perfect_film": 3}}, "mean_seconds_for_one_hole_on_16_vCPUs,_with_the_last_two_starting_from_r²SCAN's_orbitals": {"the start in PBEsol": 187, "r²SCAN": 309, "LAK": 357, "HSE06": 2080}, "run_times": ["r²SCAN ground state, with core levels and field gradients, in VASP, 2 runs (155 to 156 atoms): 579 to 666 s each on 16 vCPUs (AMD EPYC).", "single points with a core hole in r²SCAN, then LAK, then HSE06, in VASP, 3 runs (155 atoms): 2,423 to 3,784 s each on 16 vCPUs (AMD EPYC, Intel Xeon).", "LAK ground state, with core levels and field gradients, in VASP (155 atoms): 446 s on 16 vCPUs (Intel Xeon).", "HSE06 ground state, with core levels and field gradients, in VASP (155 atoms): 2,556 s on 16 vCPUs (Intel Xeon)."]}